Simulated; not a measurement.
{"formula": "DyNiBi", "space_group": "F-43m", "property": "point defect", "of": {"defect": "C on Bi's site"}, "method": {"name": "HSE06 supercell at one k-point, with the atoms held where r²SCAN left them after a search in PBEsol, and corrected for its size, with a higher spin's energy counted from its closed shell's by a second code", "program": "VASP 6.6.1, with our DFT code for the band gap and the permittivities, our DFT code for the step to the valence-band top, our DFT code for the energy of a higher spin against its closed shell, and pydefect 0.10.1 for the correction", "known_error": "Only two deep acceptors' levels were checked, which were 0.06 and 0.13 eV deeper than measured. Any check of this hybrid's levels against measurement, here or in the notes, used r²SCAN's step from the supercell's highest filled level to the valence-band top. None was repeated with the hybrid's own step, which is used here. That step is calculated in our DFT code, and is taken to be the same in VASP. None of those checks against measurement had a state whose energy was counted from its closed shell's by a second code, as one is here."}, "notes": ["The remaining notes are on the crystal's structure and ground state.", "Dy is calculated as trivalent, with its 4f electrons held in the core, so their moment and levels are left out. Its PAW file is pslibrary's, regenerated with an added f projector that was set by agreement with VASP.", "Without spin–orbit coupling, the gap in r²SCAN of a compound of Pb, Bi or Po can be far wider than the real one, as it is in PbTe and Bi₂Te₃.", "The ground state's values with spin–orbit coupling are our DFT code's without it, plus the changes that VASP finds in r²SCAN, since our DFT code can't add it with our PAW files that hold 4f electrons in the core."], "caution": "Some of these results are doubtful; see the notes after them.", "structure": {"cell": {"a": 6.428}, "sites": [["Dy", "4a", 0, 0, 0], ["Ni", "4c", 0.25, 0.25, 0.25], ["Bi", "4b", 0.5, 0.5, 0.5]], "relaxed_in": "r²SCAN", "starting_structure": "a calculated one from the Materials Project"}, "values": {"host_band_gap_eV": 0.31, "stable_charges": [0, -1], "further_charges_may_be_stable": true, "transition_levels": [{"charges": "0/-1", "above_valence_band_eV": null, "below_conduction_band_eV": null}]}, "ground_state": {"method": "r²SCAN", "program": "our DFT code", "energy_above_hull_meV_per_atom": 0, "magnetic_order_without_4f_moments": "none"}, "notes_on_the_results": {"notes": ["Charges from +3 to −1 were calculated, in a supercell of 48 atoms whose images lie 11.1 Å apart. There, at one mean-value k-point, away from Γ, VASP relaxed 20 defect structures with PBEsol, and then, with r²SCAN, the best at each charge that the defect held. A relaxation stops, often at its first step in the second functional, once it is predicted to gain under 4 meV more in the first or 8 meV in the second, and that gain is counted. One that runs out of steps may have up to 50 meV left. The size correction (after Kumagai and Oba) uses a static permittivity of 23.", "VASP then ran HSE06 on three of the defect's structures and on the perfect cell, with the atoms held. Those are the states that were stable in r²SCAN or might become so, and the hybrid hasn't tested any other charge. The valence-band top is the perfect cell's highest level, moved by HSE06's own step from its k-point to the true top, and the gap of 0.3 eV is HSE06's by our DFT code. These values leave out spin–orbit coupling, which narrows the ground state's gap by 0.06 eV. The 4f electrons of Dy are held in the core, so any band edge, level or trapping that they would bring is left out. The step from the perfect cell's highest filled level to the valence-band top is 0.63 eV, by two HSE06 runs in our DFT code on r²SCAN's structures: the perfect supercell at its one k-point, and the crystal's own cell on a k-mesh. Having only one k-point shifts that level, usually downwards through the exact exchange, and counting the step from it cancels that error.", "As the Fermi level rises through the gap, the defect's charge goes from 0 to −1. (0/−1) isn't settled: at a charge of 0, a further hole may well be held like the one before it, but this method can't show by how much. It isn't known whether the defect can turn positive.", "Counting from the valence-band top, the study from r²SCAN's energies, in the same gap, has (0/−1) shallow, about 0.01 eV from the valence-band top by a hydrogen-like model.", "At a charge of −1, with two unpaired electrons and 62% of the atoms' spin on two Ni, it has 3 Ni at 1.79 to 2.29 Å and 3 Dy at 2.46 to 2.51 Å, where Bi had 4 Ni at 2.78 Å and 6 Dy at 3.21 Å (of which 3 Dy are now 3.94 to 4.07 Å away and 1 Ni is now 4.14 Å away), and lies 1.3 Å off the site, and one Ni atom has moved 3.1 Å towards the defect's site.", "Where a closed shell's last filled and first empty orbitals lay close in energy and were at least partly localised, our DFT code relaxed it in r²SCAN both without spin and as a triplet. For the charge of −1, where they lay 0.32 eV apart, the triplet was then relaxed in VASP too, and there it lies 0.10 eV higher than the closed shell. So the spin at −1 is unsure in r²SCAN. Our DFT code then ran HSE06 on both spins, each held at its own structure in r²SCAN. The higher spin's energy is VASP's for the closed shell plus our DFT code's difference, and its atoms' spins are our DFT code's, by Hirshfeld's partition. In HSE06 the triplet at −1 is 0.24 eV lower than the closed shell, and takes its place. No state with opposed spins and no net moment was sought.", "These further numbers aren't settled. By HSE06's own states, at +1, 0 and −1, (0/−1) lies 0.21 eV inside the valence band.", "Each charge's spin was chosen at a k-point that splits degenerate levels, and in PBEsol unless another came close there or a triplet was run as above, so a higher one may be the true one. Only the nearest neighbours are listed, so longer bonds may be left out.", "At least one of VASP's SCFs in the hybrid diverged. Our script discards such an SCF and tries again, with gentler mixing or else by direct minimisation (ALGO = All), which the inputs here may not show. A retry can fail too, or end in an electronic state that isn't the lowest.", "The remaining notes are on the crystal's structure and ground state.", "The ground state's band edges weren't searched for again with spin–orbit coupling, so its gap with that may be too wide."]}, "run_times": {"this_property": ["Our DFT code, r²SCAN single point (3 atoms, 5×5×5 k-mesh): 4 s on 4 vCPUs (AMD EPYC).", "Our DFT code, HSE06 single point (3 atoms, 6×6×6 k-mesh): 25 s on 16 vCPUs (AMD EPYC).", "Our DFT code, r²SCAN single point with band energies (3 atoms, 7×7×7 k-mesh, bands at 4 k-points): 6 s on 4 vCPUs (AMD EPYC).", "Our DFT code, r²SCAN DFPT Γ-point phonons, permittivity and Born charges with their ground state (3 atoms, 7×7×7 k-mesh, 10×10×10 non-uniform k-mesh for the field's response in a reduced basis): 2.0 min on 4 vCPUs (AMD EPYC).", "pydefect, finite-size charge corrections, 25 runs: 2 to 3 s each on 4 vCPUs, summing to 58 s.", "Our DFT code, r²SCAN relaxation of a supercell's atoms, to compare its spins, 2 runs (48 atoms, 1 k-point): 99 s (2 steps) and 5.6 min (spin-polarised, 3 steps) on 4 vCPUs (Intel Xeon).", "Our DFT code, HSE06 single point of a supercell, to compare its spins, 2 runs (48 atoms, 1 k-point): 5.0 min and 7.2 min (spin-polarised) on 4 vCPUs (Intel Xeon).", "Our DFT code, HSE06 single point of the perfect supercell for the step to the valence-band top (48 atoms, 1 k-point): 22 s on 16 vCPUs (Intel Xeon).", "Our DFT code, HSE06 single point with band edges for the step to the valence-band top (3 atoms, 392 k-points): 12 s on 16 vCPUs (Intel Xeon).", "Its runs, timed or not, include those on the perfect crystal, and the semilocal search for the defect's structures."]}}